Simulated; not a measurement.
{"formula": "RhRuSe4", "space_group": "P2_1/c", "property": "plasma frequency and Fermi velocity", "method": {"name": "r²SCAN", "program": "The DFT code and BoltzTraP2 26.3.1", "known_error": "In our tests on 28 metals, its plasma frequencies missed the measured ones by 13% in the median and were mostly too high, most of all in the magnets Fe and FeSn, at 1.7 and 2.6 times the measured."}, "notes": ["BoltzTraP2 interpolated the bands from 275 irreducible k-points. The sums over the Fermi surface are at 300 K, without spin–orbit coupling. The plasma frequency is Drude's, unscreened. All electrons are taken to have one mean free path λ, which isn't calculated. Correlations that make electrons heavier are left out."], "values": {"plasma_frequency_eV": 2.5, "rms_fermi_velocity_1e5_m_per_s": 2.81, "resistivity_times_mean_free_path_1e-16_ohm_m2": 24.0, "lowest_plasma_frequency_eV": 2.13, "highest_plasma_frequency_eV": 2.68, "resistivity_times_mean_free_path_along_best_axis_1e-16_ohm_m2": 21.6, "resistivity_times_mean_free_path_along_worst_axis_1e-16_ohm_m2": 30.3}, "structure": {"cell": {"a": 5.995, "b": 6.011, "c": 6.012, "beta": 90.01}, "sites": [["Rh", "2a", 0, 0, 0], ["Ru", "2d", 0.5, 0, 0.5], ["Se", "4e", 0.1254, 0.1209, 0.6203], ["Se", "4e", 0.3812, 0.6241, 0.6244]], "relaxed_in": "r²SCAN", "starting_structure": "a calculated one from the Alexandria database"}, "ground_state": {"method": "r²SCAN", "program": "dft", "energy_above_hull_meV_per_atom": 38, "magnetic_order": "none"}, "notes_on_the_results": {"notes": ["The plasma frequency is 2.68 eV along b, 2.65 along [10−1] and 2.13 along [101], with a root mean square of 2.50. On their own k-mesh, these sums have 0.55 states per eV and atom at the Fermi level.", "The resistivity times λ is 21.6 × 10⁻¹⁶ Ω m² along b, 21.9 along [10−1] and 30.3 along [101], with a harmonic mean of 24.0."]}, "run_times": {"this_property": ["r²SCAN single point with band energies, 3 runs (12 atoms, 200 k-points): from 14 s (bands at 102 k-points) to 24 s (bands at 320 k-points) on 16 vCPUs (AMD EPYC), summing to 57 s.", "BoltzTraP2, band interpolation and Boltzmann transport, 2 runs (12 atoms): 3 s (5 bands, 275 irreducible k-points) and 4 s (4 bands, 102 irreducible k-points) on 4 vCPUs (AMD EPYC).", "Together these used 16 vCPU-minutes."]}}